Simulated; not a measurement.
{"formula": "Ca2Pt3CuSb4", "space_group": "P-4m2", "property": "orbital make-up of the electronic states", "method": {"name": "r²SCAN, with Löwdin's projections of the states", "program": "our DFT code", "known_error": "In our tests on 61 crystals, our DFT code and VASP agreed within 0.05 eV on a centre and 1 point on a share nine times in ten, but another choice of orbitals often changes a share by 10 to 60% of itself, and typically moves a centre by 0.1 eV, or by 0.3 for an early metal's d and 0.7 for a metal's p."}, "notes": ["Our DFT code projects the states on free atoms' orbitals, made orthogonal by Löwdin's method, and our own script averages over energy, so counts and shares are approximate.", "A shell's centre is the mean energy of the middle 80% of its filled states, over all its element's atoms, and its marks are the means around their 10% and 90% points. Its count includes its share of the bonds, so a formally empty shell has one too.", "Energies are from the Fermi level, and states are counted down to −12 eV, or −17 for Sb 5s and Sb 5p. A shell may have gaps between its marks, so its centre is a mean and needn't be a level. Weight in a distant band can pull a mark far out, and the centre too.", "Densities of states are of both spins, and are converged to about 5%, except beside narrow peaks and in dips. Those at the Fermi level are averaged over about 0.1 eV, so beside a steep edge they take in its tail.", "The rest of the states lies in shells that aren't named, such as most elements' outer s, or in no orbital, as between the atoms. Most metals' empty p shells aren't projected on, so their neighbours' counts and shares take in part of that weight.", "The empty d shell of Ca is projected on for the shares, and not for the counts.", "The d shell of Ca is wide enough to take in part of the neighbours' states, so its weight at the Fermi level can be too high.", "These states are calculated without spin–orbit coupling, which would split Pt 5d and Sb 5p."], "values": {"filled_shells": {"Pt 5d": {"electrons_per_atom": 9.2, "centre_eV": -3.71, "lower_mark_eV": -5.5, "upper_mark_eV": -1.7}, "Cu 3d": {"electrons_per_atom": 9.8, "centre_eV": -3.06, "lower_mark_eV": -3.9, "upper_mark_eV": -2.1}, "Sb 5s": {"electrons_per_atom": 1.7, "centre_eV": -9.91, "lower_mark_eV": -11.9, "upper_mark_eV": -2.9}, "Sb 5p": {"electrons_per_atom": 3.7, "centre_eV": -3.86, "lower_mark_eV": -6.6, "upper_mark_eV": -0.7}}, "states_at_the_fermi_level_per_eV_per_atom": 0.31, "mean_states_per_eV_per_atom_in_ranges_from_the_fermi_level": {"−1.5 to 0 eV": 0.51, "−0.3 to 0 eV": 0.35, "0 to 0.3 eV": 0.28, "0 to 1.5 eV": 0.28}, "shares_at_the_fermi_level_percent": {"Sb 5p": 44, "Pt 5d": 23, "Ca 3d": 11, "Sb 5s": 6, "Cu 3d": 3, "the rest": 12}, "states_at_the_fermi_level_per_eV_per_atom_of_its_element": {"Ca 3d": 0.17, "Pt 5d": 0.24, "Cu 3d": 0.1, "Sb 5s": 0.044, "Sb 5p": 0.34}}, "structure": {"cell": {"a": 4.527, "c": 10.932}, "sites": [["Ca", "2g", 0, 0.5, 0.2316], ["Pt", "1a", 0, 0, 0], ["Pt", "2g", 0, 0.5, 0.6317], ["Cu", "1b", 0.5, 0.5, 0], ["Sb", "1c", 0.5, 0.5, 0.5], ["Sb", "1d", 0, 0, 0.5], ["Sb", "2g", 0, 0.5, 0.8698]], "relaxed_in": "r²SCAN", "starting_structure": "a calculated one from the Alexandria database"}, "ground_state": {"method": "r²SCAN", "program": "our DFT code", "energy_above_hull_meV_per_atom": 113, "magnetic_order": "none"}, "notes_on_the_results": {"notes": ["Within 1.5 eV of the Fermi level the density of states, per eV and atom and averaged over about 0.1 eV, is highest (0.62) at −1.20 eV. Within 1.5 eV of the Fermi level it is lowest (0.21) at +1.40 eV."]}, "run_times": {"this_property": ["Our DFT code, r²SCAN single point with density of states, 2 runs (10 atoms, 256 k-points, 1,350-point k-mesh for the density of states): 42 to 53 s each on 16 vCPUs (Intel Xeon).", "Of these, the runs added for the analysis of the shells (methods run: r²SCAN) used 11 vCPU-minutes.", "Of these, the runs added for the analysis of the Fermi level (methods run: r²SCAN) used 14 vCPU-minutes.", "A calculation may also rest on runs that weren't added for it."]}}